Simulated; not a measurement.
{"property": "formation energy and charge levels of a defect in a 2D semiconductor or insulator", "host": "monolayer WS₂ (2H) under 2% biaxial compression", "formula": "WS2", "defect": "I on a site of S", "symbol": "I_S", "series": ["Atoms on a site of S, in monolayer WS₂ under 2% biaxial compression, with what is put in changing", "I_S in monolayer WS₂, with the biaxial strain changing"], "method": "Plane-wave PAW DFT in our DFT code, on a free-standing monolayer that repeats only in its plane, with no symmetry and no vibrations. r²SCAN+rVV10 made 61 rough relaxations in a cell of 48 sites at one k-point, from different sites, remade bonds, random moves and net spins, and from the lowest neutral shapes among 120 relaxations in a learned potential. The search had no starts from the learned potential PET-MAD. In 3,051 other cases its starts gave a neutral form over 0.1 eV (4% of a typical gap) below the other first starts' in 1.0%, and such a form of another defect in 2.4%. That test covered only neutral states. r²SCAN+rVV10 relaxed the lowest few at each charge in the main cell of 108 sites at Γ, and HSE06, which has no dispersion here, relaxed the lowest few of those, and each charge's shape at the next. r²SCAN+rVV10 also tried HSE06's lowest. rev-vdW-DF2 relaxed only r²SCAN+rVV10's lowest, or failing that HSE06's. Each of these three functionals has its own lattice, which is strained and held. Forces were brought under 0.025 eV/Å. The charges from −2 to +2 were tried. The screened hybrid is a single point on HSE06's structure. It is r²SCAN with a share of exact exchange that follows the sheet's calculated screening, from 7% at short range to 100% at long range. Spin–orbit coupling is only in the values that name it, which are single points with any moment along the normal. Each listed charge's lowest state in the main cell was tested by our DFT code's search for lower electronic states. A charged cell is corrected to a lone defect by our own form of the dielectric-slab correction (after Komsa and others, Phys. Rev. X 4, 031044), with r²SCAN+rVV10's static polarisabilities and the far atoms' potentials.", "lab_check_and_known_error": "This kind missed its lab check for levels, sites and ionisation energies, and passed it for the type of doping. The levels were measured by tunnelling in Mo and W dichalcogenides on substrates, while these sheets are free, and are themselves uncertain by 0.1 to 0.35 eV. With spin–orbit shifts added, HSE06's one-electron levels missed 21 measured depths by 0.30 eV on average (14% of the gap, against a mark of 10%), mostly by being shallower, and ordered 87% of clearly different pairs rightly. Its charge transition levels missed 12 by 0.29 eV (15%), the screened hybrid's by 0.27 (14%), and both ordered only 55% rightly. HSE06 had the measured type of doping in 24 of 26 cases, and the site, shape or spin in 10 of 14, some of them measured on thicker crystals, and two hosts' ionisation energies missed by 3% on average. Before doubtful measurements were set aside those were 25 of 29, 10 of 15 and, for three hosts, 6%. No formation energy was checked against a measurement. In r²SCAN+rVV10, and mostly in Mo and W dichalcogenides, a cell about twice as large moved formation energies and levels by 0.02 eV on average (under 1% of the mean energy or gap), though a shallow carrier's can move by 0.2. In that functional VASP repeated 49 formation energies to 0.02 eV on average (0.7% of their mean size), and 99 levels to under 0.01 eV (0.3% of the gap). In 59 cases from across this kind, a search with three times the starts found an HSE06 state that was over 0.1 eV lower (4% of a typical gap) at 10 of 195 charges, by up to 0.85 eV, though at none in a Mo or W dichalcogenide.", "definitions": "A defect counts as named while its guests stay near their sites and no other atom leaves its own by most of a bond. Other defects of the same atoms, such as swaps, weren't searched in full. Charge transition levels are thermodynamic, between the lowest shapes and spins found at each charge, and include the weakly screened energy of charging a sheet in vacuum. Of the band gaps, only the screened hybrid's and G₀W₀'s have that energy too, so a level just beyond another method's edge (a negative depth) can be inside a free sheet's gap. The screened hybrid's depths can be a few tenths of an eV too large, as its gap is mostly wider than G₀W₀'s and lacks spin–orbit coupling. A substrate or a dielectric would narrow the gap, and make donors and acceptors shallower. A carrier spreads over the cell if its mean weight on the outer half of the atoms is over 60% of that on all. A charge that is only such a carrier isn't counted, and a method that doesn't hold a charge has no value for its levels. A defect that is positive at mid-gap acts as a donor, and one that is negative as an acceptor, while a neutral one may still be a deep trap. There two charges are given where a level lies within 0.1 eV, and a neutral defect's spread carrier counts as given up. The screening length is 2π times the in-plane polarisability. One-electron levels are Kohn–Sham eigenvalues above that method's valence band, aligned by the far atoms with no charge correction. They're among the ten bands on either side of the last filled one, less those that spread over the cell. Without spin or spin–orbit coupling each holds two electrons. HSE06's solid reservoirs have r²SCAN+rVV10's cells, which are scaled to its own minimum unless they hold layers, chains or molecules. In a limit that is rich in one of the host's elements, the monolayer sets the other's, and no further compound is considered. A method in which the monolayer is unstable against its elements has no such limits. Heights count from the bent sheet, and nearest atoms are in Å from the defect's middle, with z along the normal. Moments are Hirshfeld's. A small v is a vacancy.", "notes": ["I_S(-1) is counted, in r²SCAN+rVV10 and the runs that start from it, with another shape. There: One I lies 1.69 Å outwards and 0.05 Å sideways from a site of S, with 3 W at 3.63 and 3.79 (×2) Å.", "I_S(-1) ended with other moments in r²SCAN+rVV10 with spin–orbit coupling than it started with.", "At the charge +2, r²SCAN+rVV10 didn't hold a further hole at the defect.", "At the charge -2 an atom drifted away from the sheet in at least one method, so the levels and the stable charges leave it out."], "host_values": {"lattice_constants_Å": {"HSE06": [3.096], "r²SCAN+rVV10": [3.107], "rev-vdW-DF2": [3.11]}, "bonds_in_HSE06_Å": {"W–S": [2.39]}, "band_gap_eV": {"HSE06": 2.55, "screened hybrid": 3.12, "r²SCAN+rVV10": 2.11, "rev-vdW-DF2": 1.87, "r²SCAN+rVV10 with spin–orbit coupling": 1.76}, "valence_band_from_the_vacuum_eV": {"HSE06": -6.03, "screened hybrid": -6.36, "r²SCAN+rVV10": -5.87, "rev-vdW-DF2": -5.84, "r²SCAN+rVV10 with spin–orbit coupling": -5.65}, "static_screening_length_in_r²SCAN+rVV10_Å": 36.9, "formation_energy_eV_per_formula_unit": {"HSE06": -2.7, "r²SCAN+rVV10": -2.5, "rev-vdW-DF2": -2.45}}, "formation_energy_when_neutral_eV": {"from solid I (Cmce) and α-S": {"HSE06": 3.03, "r²SCAN+rVV10": 3.03, "rev-vdW-DF2": 2.92}, "on the two limits": "They are lower bounds, since a guest's own compounds with the host's elements may form first, which can raise them by several eV.", "W-rich, with I from solid I (Cmce)": {"HSE06": 1.68, "r²SCAN+rVV10": 1.78, "rev-vdW-DF2": 1.7}, "S-rich, with I from solid I (Cmce)": {"HSE06": 3.03, "r²SCAN+rVV10": 3.03, "rev-vdW-DF2": 2.92}}, "charge_with_the_Fermi_level_at_mid_gap": {"HSE06": "+1", "screened hybrid": "+1 or 0", "r²SCAN+rVV10": "+1 or 0", "rev-vdW-DF2": "+1 or 0"}, "charges_stable_within_the_gap": {"HSE06": [1, 0, -1], "screened hybrid": [1, 0, -1]}, "charge_transition_levels": [{"transition": "(+1/0)", "from_the_vacuum_eV": {"HSE06": -4.65, "screened hybrid": -4.71, "r²SCAN+rVV10": -4.72, "rev-vdW-DF2": -4.81, "r²SCAN+rVV10 with spin–orbit coupling": -4.72}, "above_the_valence_band_eV": {"HSE06": 1.39, "screened hybrid": 1.65, "r²SCAN+rVV10": 1.15, "rev-vdW-DF2": 1.04, "r²SCAN+rVV10 with spin–orbit coupling": 0.93}, "below_the_conduction_band_eV": {"HSE06": 1.17, "screened hybrid": 1.47, "r²SCAN+rVV10": 0.96, "rev-vdW-DF2": 0.84, "r²SCAN+rVV10 with spin–orbit coupling": 0.83}}, {"transition": "(0/-1)", "caution": "Some of these results are doubtful; see the notes after them.", "from_the_vacuum_eV": {"HSE06": -3.72, "screened hybrid": -3.82, "r²SCAN+rVV10": -3.78, "rev-vdW-DF2": -3.82, "r²SCAN+rVV10 with spin–orbit coupling": -3.92}, "above_the_valence_band_eV": {"HSE06": 2.31, "screened hybrid": 2.53, "r²SCAN+rVV10": 2.08, "rev-vdW-DF2": 2.02, "r²SCAN+rVV10 with spin–orbit coupling": 1.73}, "below_the_conduction_band_eV": {"HSE06": 0.24, "screened hybrid": 0.59, "r²SCAN+rVV10": 0.02, "rev-vdW-DF2": -0.15, "r²SCAN+rVV10 with spin–orbit coupling": 0.03}, "notes_on_the_results": {"caution": ["At the charge -1, r²SCAN+rVV10 has another shape or spin than HSE06, and rev-vdW-DF2 starts from that. At the charge -1 the same atoms were 0.2 eV lower as another defect, in HSE06, which isn't counted."]}}], "agreement_of_the_methods": "HSE06, r²SCAN+rVV10 and rev-vdW-DF2 agree on the sign of the formation energy from the elements, and span 0.11 eV, or 4% of the largest. HSE06, screened hybrid, r²SCAN+rVV10 and rev-vdW-DF2 agree on its charge at mid-gap, though a level lies close to there. From the vacuum, the 4 functionals' (+1/0) levels span 0.16 eV, or 6% of HSE06's gap. From the vacuum, the 4 functionals' (0/-1) levels span 0.10 eV, or 4% of HSE06's gap.", "states": [{"charge": 1, "method": "HSE06", "net_spin_μB": 0, "structure": "One I lies 0.53 Å outwards from a site of S, with 3 W at 2.75 Å.", "Bader_charges_e": ["I -0.13"], "one_electron_levels_in_the_gap_eV": {"HSE06": ["2.10 (×2): empty, 52% on W, 35% on S, 13% on I", "2.36: empty, 49% on W, 46% on S, 6% on I"], "r²SCAN+rVV10 with spin–orbit coupling": ["1.37 (×2): empty", "1.46 (×2): empty"]}, "charge_correction_eV": 0.87, "nearest_atoms": ["I 0.00 0.00 2.19", "W 0.00 -1.82 0.13", "W -1.58 0.91 0.13", "W 1.58 0.91 0.13", "S 0.00 0.00 -1.39", "S 1.59 -2.75 1.66", "S 3.17 0.00 1.66", "S -3.17 0.00 1.66", "S -1.59 -2.75 1.66", "S -1.58 2.75 1.66", "S 1.58 2.75 1.66"]}, {"charge": 0, "method": "HSE06", "net_spin_μB": 1, "structure": "One I lies 0.72 Å outwards and 0.12 Å sideways from a site of S, with 3 W at 2.82 (×2) and 3.08 Å.", "largest_moments_μB": ["W 0.51", "I 0.14", "W 0.07", "W 0.07"], "Bader_charges_e": ["I -0.22"], "one_electron_levels_in_the_gap_eV": {"HSE06": ["1.25: up, filled, 55% on W, 29% on S, 16% on I", "2.26: up, empty, 52% on W, 37% on S, 11% on I", "2.41: up, empty, 49% on W, 45% on S, 6% on I", "2.30 (×2): down, empty, 52% on W, 39% on S, 9% on I"], "r²SCAN+rVV10 with spin–orbit coupling": ["1.11: filled", "1.56 (×2): empty", "1.64: empty"]}, "nearest_atoms": ["I 0.00 0.00 2.37", "W 0.09 -1.74 0.15", "W -1.46 0.95 0.15", "W 1.70 0.98 -0.01", "S 0.08 0.05 -1.42", "S 3.22 0.08 1.60", "S 1.68 2.75 1.60", "S -3.07 0.06 1.67", "S -1.49 -2.69 1.67", "S -1.46 2.80 1.65", "S 1.69 -2.67 1.65"]}, {"charge": -1, "method": "HSE06", "net_spin_μB": 2, "structure": "One I lies 1.16 Å outwards and 0.19 Å sideways from a site of S, with 3 W at 3.01 and 3.39 (×2) Å.", "largest_moments_μB": ["W 0.59", "W 0.59", "I 0.27", "W 0.09"], "Bader_charges_e": ["I -0.33"], "one_electron_levels_in_the_gap_eV": {"HSE06": ["1.09: up, filled, 53% on W, 26% on S, 22% on I", "1.27: up, filled, 60% on W, 31% on S, 9% on I", "2.44: up, empty, 50% on W, 43% on S, 6% on I", "2.23: down, empty, 53% on W, 33% on S, 14% on I", "2.43: down, empty, 54% on W, 43% on S"], "r²SCAN+rVV10 with spin–orbit coupling": ["0.32 (×2): filled", "0.93 (×2): filled", "1.37 (×2): empty", "1.68 (×2): empty"]}, "charge_correction_eV": 0.84, "nearest_atoms": ["I 0.00 -0.10 2.77", "W 0.00 -1.63 0.18", "W 1.57 0.98 -0.03", "W -1.58 0.99 -0.03", "S 1.55 2.75 1.57", "S -1.55 2.75 1.57", "S 0.00 0.06 -1.51", "S -3.10 0.12 1.59", "S 3.10 0.12 1.59", "S -1.59 -2.61 1.66", "S 1.59 -2.62 1.66"], "next_states_found": [{"higher_by_eV": {"HSE06": 0.07}, "net_spin_μB": 2, "structure": "One I lies 1.72 Å outwards and 0.06 Å sideways from a site of S, with 3 W at 3.63 and 3.81 (×2) Å."}]}], "run_times": ["r²SCAN+rVV10 single point in our DFT code (48 atoms): 15 s on 4 vCPUs (AMD EPYC).", "r²SCAN+rVV10 rough relaxations of the search, up to eight in turn, in our DFT code, 18 runs (48 atoms): 20 to 4,605 s each on 4 vCPUs (AMD EPYC 9755).", "relaxations with a learned potential, and not DFT (48 atoms): 4 s on one shared H100.", "r²SCAN+rVV10 single point in our DFT code, 6 runs (108 atoms): 39 to 138 s each on 16 vCPUs (AMD EPYC 9755, Intel Xeon).", "r²SCAN+rVV10 relaxation in our DFT code, 7 runs (108 atoms): 47 to 2,068 s each on 16 vCPUs (AMD EPYC 9755, Intel Xeon 6975P-C).", "HSE06 single point in our DFT code (108 atoms): 9 s on one H200.", "HSE06 relaxation in our DFT code, 14 runs (108 atoms): 14 to 107 s each on one H100.", "HSE06 search for a lower electronic state in our DFT code, 5 runs (108 atoms): 29 to 53 s each on one H100.", "r²SCAN+rVV10 search for a lower electronic state in our DFT code, 4 runs (108 atoms): 250 to 683 s each on 16 vCPUs (AMD EPYC 9755).", "screened hybrid single point in our DFT code (108 atoms): 482 s on 16 vCPUs (AMD EPYC).", "screened hybrid single point with a search for a lower electronic state in our DFT code, 4 runs (108 atoms): 30 to 112 s each on one H100.", "rev-vdW-DF2 single point in our DFT code (108 atoms): 51 s on 16 vCPUs (AMD EPYC 9755).", "rev-vdW-DF2 relaxation with a search for a lower electronic state in our DFT code, 4 runs (108 atoms): 91 to 1,328 s each on 16 vCPUs (AMD EPYC 9755).", "r²SCAN+rVV10 spin–orbit single point in our DFT code (108 atoms): 10 s on one H100.", "r²SCAN+rVV10 spin–orbit single point with a search for a lower electronic state in our DFT code, 4 runs (108 atoms): 17 to 53 s each on one H100."]}